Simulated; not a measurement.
{"formula": "Ba2Ir3As4", "space_group": "Fmmm", "property": "orbital make-up of the electronic states", "method": {"name": "r²SCAN, with Löwdin's projections of the states", "program": "our DFT code", "known_error": "In our tests on 61 crystals, our DFT code and VASP agreed within 0.05 eV on a centre and 1 point on a share nine times in ten, but another choice of orbitals often changes a share by 10 to 60% of itself, and typically moves a centre by 0.1 eV, or by 0.3 for an early metal's d and 0.7 for a metal's p."}, "notes": ["Our DFT code projects the states on free atoms' orbitals, made orthogonal by Löwdin's method, and our own script averages over energy, so counts and shares are approximate.", "A shell's centre is the mean energy of the middle 80% of its filled states, over all its element's atoms, and its marks are the means around their 10% and 90% points. Its count includes its share of the bonds, so a formally empty shell has one too.", "Energies are from the Fermi level, and states are counted down to −12 eV, or −17 for Ba 5p, As 4s and As 4p. A shell may have gaps between its marks, so its centre is a mean and needn't be a level. Weight in a distant band can pull a mark far out, and the centre too.", "Densities of states are of both spins, and are converged to about 5%, except beside narrow peaks and in dips. Those at the Fermi level are averaged over about 0.1 eV, so beside a steep edge they take in its tail.", "The rest of the states lies in shells that aren't named, such as most elements' outer s, or in no orbital, as between the atoms. Most metals' empty p shells aren't projected on, so their neighbours' counts and shares take in part of that weight.", "The empty d shell of Ba is projected on for the shares, and not for the counts.", "The d shell of Ba is wide enough to take in part of the neighbours' states, so its weight at the Fermi level can be too high.", "These states are calculated without spin–orbit coupling, which would split Ba 5p and Ir 5d."], "values": {"filled_shells": {"Ba 5p": {"electrons_per_atom": 6.0, "centre_eV": -14.19, "lower_mark_eV": -14.5, "upper_mark_eV": -13.2}, "Ir 5d": {"electrons_per_atom": 8.0, "centre_eV": -3.53, "lower_mark_eV": -5.9, "upper_mark_eV": -1.7}, "As 4s": {"electrons_per_atom": 1.8, "centre_eV": -11.49, "lower_mark_eV": -13.5, "upper_mark_eV": -5.6}, "As 4p": {"electrons_per_atom": 3.8, "centre_eV": -3.85, "lower_mark_eV": -6.7, "upper_mark_eV": -1.3}}, "states_at_the_fermi_level_per_eV_per_atom": 0.72, "mean_states_per_eV_per_atom_in_ranges_from_the_fermi_level": {"−1.5 to 0 eV": 0.26, "−0.3 to 0 eV": 0.37, "0 to 0.3 eV": 0.98, "0 to 1.5 eV": 0.6}, "shares_at_the_fermi_level_percent": {"Ir 5d": 43, "As 4p": 38, "Ba 5d": 15, "As 4s": 1, "the rest": 3}, "states_at_the_fermi_level_per_eV_per_atom_of_its_element": {"Ba 5d": 0.47, "Ir 5d": 0.93, "As 4s": 0.018, "As 4p": 0.61}}, "structure": {"cell": {"a": 5.91, "b": 10.12, "c": 14.246}, "sites": [["Ba", "8i", 0, 0, 0.3576], ["Ir", "4a", 0, 0, 0], ["Ir", "8e", 0.25, 0.25, 0], ["As", "16m", 0, 0.1649, 0.1267]], "relaxed_in": "r²SCAN", "starting_structure": "a calculated one from the Alexandria database"}, "ground_state": {"method": "r²SCAN", "program": "our DFT code", "energy_above_hull_meV_per_atom": 80, "magnetic_order": "none"}, "notes_on_the_results": {"notes": ["Within 1.5 eV of the Fermi level the density of states, per eV and atom and averaged over about 0.1 eV, is highest (1.08) at +0.20 eV. It stays above half of that from −0.08 to +0.58 eV. Unaveraged, it is under 0.002, as in a gap or a very light band, from about −0.68 to −0.28 eV."]}, "run_times": {"this_property": ["Our DFT code, r²SCAN single point with density of states, 2 runs (9 atoms, 8×8×8 k-mesh, 14×14×14 k-mesh for the density of states): 30 to 40 s each on 16 vCPUs (AMD EPYC).", "Of these, the runs added for the analysis of the shells (methods run: r²SCAN) used 8.0 vCPU-minutes.", "Of these, the runs added for the analysis of the Fermi level (methods run: r²SCAN) used 11 vCPU-minutes.", "A calculation may also rest on runs that weren't added for it."]}}